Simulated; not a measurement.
{"formula": "Ba8As5", "space_group": "C2/m", "property": "Bader charges", "method": {"name": "r²SCAN+rVV10, with Bader's analysis of the density", "program": "our DFT code", "known_error": "In our tests on over 100 crystals, our DFT code's and VASP's mean charges of an element differed by 0.01 e in the median, and by about 0.3 e at most, in perchlorates, where our DFT code's match a calculation with all the electrons."}, "notes": ["Sites are numbered by element in the order of the structure's list, and are given only where an element's atoms differ by 0.05 e or more.", "A Bader charge is not an oxidation state: in a salt it's usually smaller, and in an alloy it also counts how the atoms share the space.", "Our own script averages the atoms' charges, and gives any maximum of the density on a bond between two like atoms of a non-metal or metalloid to those atoms.", "Electrons between the atoms, as in an electride, count as an atom's unless the density has a maximum there."], "caution": "The crystal's structure or ground state is in some doubt; see the notes after the results.", "structure": {"cell": {"a": 15.309, "b": 9.575, "c": 10.891, "beta": 130.82}, "sites": [["Ba", "4i", 0.004, 0, 0.6992], ["Ba", "4i", 0.4623, 0, 0.6659], ["Ba", "8j", 0.2228, 0.2172, 0.1684], ["As", "2a", 0, 0, 0], ["As", "4h", 0, 0.2629, 0.5], ["As", "4i", 0.2868, 0, -0.0027]], "relaxed_in": "r²SCAN+rVV10", "starting_structure": "a calculated one from the Alexandria database"}, "values": {"mean_charges_e": {"Ba": 1.21, "As": -1.93}, "charges_of_unlike_sites_e": {"Ba1": 1.25, "Ba2": 1.07, "Ba3": 1.25, "As1": -2.0, "As2": -1.96, "As3": -1.86}, "mean_basin_volumes_Å3": {"Ba": 40.4, "As": 56.1}}, "ground_state": {"method": "r²SCAN+rVV10", "program": "our DFT code", "energy_above_hull_meV_per_atom": 123, "magnetic_order": "ferromagnetic", "kind_of_order_is_decided_in_this_method": false}, "notes_on_the_results": {"notes": ["The remaining notes are on the crystal's structure and ground state.", "The magnetic order is undecided, since a rougher run with opposed spins, which are slight within the atomic spheres, ended near or below parallel spins and wasn't followed up. DFT often gives a metal weak moments that the real one lacks, so this one's may not be real."]}, "run_times": {"this_property": ["Our DFT code, r²SCAN+rVV10 single point with Bader charges (13 atoms, 160 k-points, spin-polarised): 1.9 min on 16 vCPUs (AMD EPYC)."]}}